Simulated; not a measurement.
{"formula": "Ti6MoAl5", "space_group": "Cmmm", "property": "relaxed structure and formation energy", "method": {"name": "r²SCAN", "program": "dft", "known_error": "On alloys and other crystals with few anions or none in our tests, it missed measured formation enthalpies by 0.05 eV per atom and volumes by 1.5% on average. Its competing phases and elements may have used any of our builds. Put on one zero, their energies agreed within 0.13 meV per atom in nine of ten, but about one magnetic run in fifty ended in another state."}, "notes": ["A learned potential took the relaxation's first steps, and DFT finished it. No distortion of lower symmetry was looked for, except any that an order of spins or orbitals brings, so the crystal may be unstable against one.", "The hull is built from a list of measured and predicted phases of these elements, in the same method. Most of those were relaxed by a learned potential and then loosely by DFT, which in a few left the potential's cell as it was.", "In our tests the cohesive energies of 22 transition metals missed by 0.4 eV per atom on average, and a compound carries its elements' errors in proportion.", "The states at the Fermi level are averaged over about 0.1 eV.", "A label such as Ti1 counts that element's sites, in the structure's order.", "The formation energy is relative to ω-Ti (lower in r²SCAN than its usual form), bcc Mo and fcc Al.", "Our list of phases has no other structure of this formula, so none was compared."], "caution": "Some of these results are doubtful; see the notes after them.", "structure": {"cell": {"a": 4.522, "b": 13.554, "c": 6.247}, "sites": [["Ti", "4k", 0, 0, 0.2549], ["Ti", "8n", 0, 0.3331, 0.2436], ["Mo", "2b", 0.5, 0, 0], ["Al", "2c", 0.5, 0, 0.5], ["Al", "4i", 0, 0.1586, 0], ["Al", "4j", 0, 0.1689, 0.5]], "relaxed_in": "r²SCAN", "before_relaxation": {"source": "a calculated one from the Alexandria database", "space_group": "Cmmm", "cell": {"a": 4.54, "b": 13.596, "c": 6.248}, "sites": [["Ti", "4k", 0, 0, 0.2547], ["Ti", "8n", 0, 0.3331, 0.2429], ["Mo", "2b", 0.5, 0, 0], ["Al", "2c", 0.5, 0, 0.5], ["Al", "4i", 0, 0.1587, 0], ["Al", "4j", 0, 0.1689, 0.5]]}}, "values": {"formation_energy_eV_per_atom": -0.364, "energy_above_hull_meV_per_atom": 66, "cohesive_energy_eV_per_atom": 4.67, "band_gap_eV": 0.0, "states_at_fermi_level_per_eV_per_atom": 0.79, "unenhanced_sommerfeld_coefficient_mJ_per_K2_per_mol_of_atoms": 1.87, "density_g_per_cm3": 4.49, "volume_Å3_per_atom": 15.95, "magnetic_order": "ferromagnetic", "kind_of_order_is_decided_in_this_method": false, "net_moment_μB_per_formula_unit": 1.6, "dimensions_of_bonding": 3, "is_polar": false, "nearest_neighbours_Å": {"Ti–Al": 2.68, "Ti–Mo": 2.73}, "neighbours": {"Ti1": "6 Al (2 at 2.68, 2 at 2.73 and 2 at 2.75 Å), 2 Mo at 2.77 Å and 6 Ti (1 at 3.06, 1 at 3.18 and 4 at 3.20 Å)", "Ti2": "1 Mo at 2.73 Å, 7 Al at 2.73 to 2.81 Å and 6 Ti (1 at 3.04, 2 at 3.19 and 3 at 3.20 Å)", "Mo": "8 Ti (4 at 2.73 and 4 at 2.77 Å) and 6 Al at 3.12 Å", "Al1": "8 Ti (4 at 2.73 and 4 at 2.77 Å), 2 Mo at 3.12 Å and 4 Al at 3.22 Å", "Al2": "8 Ti (2 at 2.68, 4 at 2.73 and 2 at 2.81 Å), 2 Mo at 3.12 Å and 2 Al at 3.13 Å", "Al3": "8 Ti (2 at 2.74, 2 at 2.75 and 4 at 2.77 Å) and 6 Al (2 at 3.13, 2 at 3.15 and 2 at 3.22 Å)"}, "lowest_mixture_of_other_formulas": [{"formula": "TiAl", "space_group": "P4/mmm", "share_of_atoms": 0.5, "formation_energy_eV_per_atom": -0.444, "structure_is_from": "the Materials Project"}, {"formula": "Ti3MoAl2", "space_group": "P-3m1", "share_of_atoms": 0.5, "formation_energy_eV_per_atom": -0.417, "structure_is_from": "our own calculations"}], "energy_above_that_mixture_meV_per_atom": 66}, "notes_on_the_results": {"notes": ["The magnetic order is undecided, since the lowest states are too close to rank with confidence. DFT often gives a metal weak moments that the real one lacks, so this one's may not be real."]}, "run_times": {"relaxation_and_ground_state": ["The learned potential PET-MAD, first guess at the structure, which DFT may not use (12 atoms): 11 s on 4 vCPUs (AMD EPYC).", "r²SCAN single point, 10 runs (12 atoms): from 9 s (162 k-points, light settings) to 57 s (162 k-points, spin-polarised, light settings) on 4 vCPUs (AMD EPYC), summing to 4.4 min.", "r²SCAN single point, 31 runs: from 9 s (12 atoms, 162 k-points, spin-polarised, light settings) to 58 s (24 atoms, 96 k-points, spin-polarised, light settings) on 16 vCPUs (AMD EPYC), summing to 12 min.", "r²SCAN relaxation (12 atoms, 192 k-points, spin-polarised, 6 steps): 19 s on 16 vCPUs (AMD EPYC).", "r²SCAN single point with band energies (12 atoms, 576 k-points, bands at 214 k-points, spin-polarised): 27 s on 16 vCPUs (AMD EPYC).", "Together these used 3.8 vCPU-hours."]}}